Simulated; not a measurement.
{"formula": "La2Ir2Cu", "space_group": "Immm", "property": "plasma frequency and Fermi velocity", "method": {"name": "r²SCAN", "program": "The DFT code and BoltzTraP2 26.3.1", "known_error": "In our tests on 28 metals, its plasma frequencies missed the measured ones by 13% in the median and were mostly too high, most of all in the magnets Fe and FeSn, at 1.7 and 2.6 times the measured."}, "notes": ["BoltzTraP2 interpolated the bands from 298 irreducible k-points. The sums over the Fermi surface are at 300 K, without spin–orbit coupling. The plasma frequency is Drude's, unscreened. All electrons are taken to have one mean free path λ, which isn't calculated. Correlations that make electrons heavier are left out."], "structure": {"cell": {"a": 4.317, "b": 5.818, "c": 8.516}, "sites": [["La", "4i", 0, 0, 0.3042], ["Ir", "4g", 0, 0.247, 0], ["Cu", "2b", 0, 0.5, 0.5]], "relaxed_in": "r²SCAN", "starting_structure": "a calculated one from the Alexandria database"}, "values": {"plasma_frequency_eV": 3.99, "rms_fermi_velocity_1e5_m_per_s": 4.84, "resistivity_times_mean_free_path_1e-16_ohm_m2": 16.2, "lowest_plasma_frequency_eV": 3.41, "highest_plasma_frequency_eV": 4.71, "resistivity_times_mean_free_path_along_best_axis_1e-16_ohm_m2": 12.0, "resistivity_times_mean_free_path_along_worst_axis_1e-16_ohm_m2": 22.9}, "ground_state": {"method": "r²SCAN", "program": "dft", "energy_above_hull_meV_per_atom": 32, "magnetic_order": "none"}, "notes_on_the_results": {"notes": ["The plasma frequency is 4.71 eV along a, 3.73 along c and 3.41 along b, with a root mean square of 3.99. On their own k-mesh, these sums have 0.56 states per eV and atom at the Fermi level.", "The resistivity times λ is 12.0 × 10⁻¹⁶ Ω m² along a, 17.3 along c and 22.9 along b, with a harmonic mean of 16.2."]}, "run_times": {"this_property": ["r²SCAN single point with band energies, 3 runs (5 atoms, 576 k-points): from 16 s (bands at 136 k-points) to 22 s (bands at 320 k-points) on 4 vCPUs (AMD EPYC), summing to 57 s.", "BoltzTraP2, band interpolation and Boltzmann transport, 2 runs (5 atoms, 3 bands): 5 s (136 irreducible k-points) and 6 s (298 irreducible k-points) on 4 vCPUs (AMD EPYC).", "Together these used 4.5 vCPU-minutes."]}}